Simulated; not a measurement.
{"formula": "SrPt3Sb2", "space_group": "C2/m", "property": "Bader charges", "method": {"name": "r²SCAN, with Bader's analysis of the density", "program": "our DFT code", "known_error": "In our tests on over 100 crystals, our DFT code's and VASP's mean charges of an element differed by 0.01 e in the median, and by about 0.3 e at most, in perchlorates, where our DFT code's match a calculation with all the electrons."}, "notes": ["Sites are numbered by element in the order of the structure's list, and are given only where an element's atoms differ by 0.05 e or more.", "A Bader charge is not an oxidation state: in a salt it's usually smaller, and in an alloy it also counts how the atoms share the space.", "Our own script averages the atoms' charges, and gives any maximum of the density on a bond between two like atoms of a non-metal or metalloid to those atoms.", "Electrons between the atoms, as in an electride, count as an atom's unless the density has a maximum there.", "The values leave out spin–orbit coupling."], "structure": {"cell": {"a": 17.193, "b": 4.332, "c": 10.857, "beta": 105.78}, "sites": [["Sr", "2a", 0, 0, 0], ["Sr", "4i", 0.1529, 0, 0.7], ["Pt", "2d", 0, 0.5, 0.5], ["Pt", "4i", 0.0483, 0, 0.3706], ["Pt", "4i", 0.2114, 0, 0.3522], ["Pt", "4i", 0.3491, 0, 0.0563], ["Pt", "4i", 0.366, 0, 0.8093], ["Sb", "4i", 0.2046, 0, 0.1001], ["Sb", "4i", 0.3439, 0, 0.5457], ["Sb", "4i", 0.4859, 0, 0.236]], "relaxed_in": "r²SCAN", "starting_structure": "a calculated one from the Alexandria database"}, "values": {"mean_charges_e": {"Sr": 1.45, "Pt": -0.79, "Sb": 0.46}, "charges_of_unlike_sites_e": {"Pt1": -0.6, "Pt2": -0.68, "Pt3": -0.81, "Pt4": -1.02, "Pt5": -0.74, "Sb1": 0.52, "Sb2": 0.57, "Sb3": 0.29}, "mean_basin_volumes_Å3": {"Sr": 18.4, "Pt": 23.0, "Sb": 21.2}}, "ground_state": {"method": "r²SCAN", "program": "our DFT code", "energy_above_hull_meV_per_atom": 27, "magnetic_order": "none"}, "run_times": {"this_property": ["Our DFT code, r²SCAN single point with Bader charges (18 atoms, 240 k-points): 50 s on 16 vCPUs (Intel Xeon)."]}}